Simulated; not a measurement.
{"formula": "CaF2", "space_group": "Fm-3m", "property": "point defect", "of": {"defect": "Li on Ca's site"}, "method": {"name": "r²SCAN supercell at one k-point, searched from several starting structures in PBEsol, corrected for its size, and set against HSE06's band edges, with the energies of the states that are stable or nearly so from a larger supercell of 117 atoms", "program": "VASP 6.6.1, with our DFT code for the band edges and the permittivity, and pydefect 0.10.1 for the correction", "known_error": "Twenty-four acceptors' levels were 0.26 eV from measured ones on average, and mostly too deep; formation energies were 0.5 eV off for Schottky and Frenkel pairs, nearly all in halides, and a like calculation of neutral oxygen vacancies was 0.8 eV off; those tests had no larger supercell, with which 21 acceptors' error fell from 0.22 to 0.16 eV."}, "notes": ["The remaining notes are on the crystal's structure and ground state.", "The gap of a halide in r²SCAN is typically 25 to 35% too narrow, by our tests."], "caution": "The crystal's structure or ground state is in some doubt; see the notes after the results.", "values": {"host_band_gap_eV": 9.45, "stable_charges": [1, 0, -1], "transition_levels": [{"charges": "+1/0", "above_valence_band_eV": 0.5, "below_conduction_band_eV": 8.95}, {"charges": "0/-1", "above_valence_band_eV": 1.48, "below_conduction_band_eV": 7.97}], "formation_energy_with_fermi_level_at_valence_band_top_eV": {"+2": 2.44, "+1": 1.99, "0": 2.48, "-1": 3.96}, "formation_energy_with_fermi_level_in_mid_gap_eV": -0.76, "growth_for_these_energies": {"favours_the_defect": "most", "chemical_potentials_from_elements_at_0_K_eV": {"Li": -5.25, "Ca": -10.55}, "in_equilibrium_with": ["F₂ gas at 1000 K and 1 bar", "solid LiF from the Materials Project"]}, "unpaired_electrons": {"+1": 0, "0": 1, "-1": 0}, "capture_of_a_carrier": {"charge_before": 0, "captures": "electron", "zero_phonon_line_eV": 7.97, "relaxation_energy_eV": 3.08, "mean_phonon_energy_meV": 48, "huang_rhys_factor": 63.7, "classical_barrier_to_nonradiative_capture_eV": 1.94, "emission_peak_if_radiative_eV": 4.89, "emission_width_at_300_K_eV": 1.06}}, "structure": {"cell": {"a": 5.44}, "sites": [["Ca", "4a", 0, 0, 0], ["F", "8c", 0.25, 0.25, 0.25]], "relaxed_in": "r²SCAN", "starting_structure": "a measured one from the Crystallography Open Database"}, "ground_state": {"method": "r²SCAN", "program": "our DFT code", "energy_above_hull_meV_per_atom": 0, "magnetic_order": "none"}, "notes_on_the_results": {"notes": ["Charges from +3 to −1 were calculated, in a supercell of 60 atoms whose images lie 10.2 Å apart. There, at one mean-value k-point, away from Γ, VASP relaxed 14 defect structures with PBEsol, and then, with r²SCAN, the best at each charge that the defect held. A relaxation stops, often at its first step in the second functional, once it is predicted to gain under 4 meV more in the first or 8 meV in the second, and that gain is counted. One that runs out of steps may have up to 50 meV left. The size correction (after Kumagai and Oba) uses a static permittivity of 7.2.", "Aligned by the mean electrostatic potential, HSE06's valence-band top lies 1.03 eV below r²SCAN's, and its conduction-band bottom 0.38 eV above r²SCAN's, whose gap is 8.03 eV with the supercell's settings. Unless it is said below, a deep level stays put while those edges move, so its depth changes by that edge's shift.", "With r²SCAN, VASP also relaxed the states that are stable or nearly so in a larger supercell, of 117 atoms whose images lie 12.8 Å apart, and corrected them likewise. That changed their energies by +0.07 eV at +1, +0.03 eV at 0 and +0.02 eV at −1. The results include those changes, while the structures, the relaxation that follows a capture and any other state's energy are the first cell's. Counting from the valence-band top, the first cell alone gave (+1/0) at 0.54 eV; (0/−1) at 1.49 eV.", "At a charge of −1, it has 6 F at 2.15 to 2.54 Å, where Ca had 8 F at 2.36 Å, and lies 0.3 Å off the site. At a charge of 0, with one unpaired electron and 92% of the atoms' spin on two F, it has 5 F at 2.01 to 2.31 Å, where Ca had 8 F at 2.36 Å, and lies 0.4 Å off the site, and one F atom has moved 0.8 Å towards the defect's site. At a charge of +1, it has 6 F at 1.93 to 2.45 Å, where Ca had 8 F at 2.36 Å, and lies 0.5 Å off the site, and one F atom has moved 1.3 Å off its site.", "At a charge of 0 the defect can capture an electron from the conduction-band bottom, which frees 7.97 eV. The atoms then move, by 4.8 amu^½ Å in mass-weighted distance, and give 3.08 eV to phonons, so the emission peaks at 4.89 eV. Of that relaxation, 0.70 eV is the correction for the cell's size, mostly for the ions' polarisation beyond it. The motion and its forces are only those within the cell. By the forces that set off that motion, the phonons' mean energy is 48 meV, and so the Huang–Rhys factor is 64. That makes the band 0.91 eV wide at half its height in the cold, and 1.06 eV at 300 K. The two states' parabolas cross 1.9 eV up, which is the classical barrier to capture without light. Any error in HSE06's gap passes into these energies. Stiff modes rule the phonons' mean energy, so the Huang–Rhys factor is a lower bound. In our tests in GaN, this method's emission peaks were 0.15 to 0.9 eV too low.", "F₂ is taken as no richer than at 1000 K and 1 bar, and all else is at 0 K. With the Fermi level less than 5.49 eV below the conduction-band bottom its energy is below zero, so it would form until it had pushed the Fermi level back.", "At a charge of +2, where it isn't stable, the last carriers may be the band's own, which only so small a cell holds near the defect. The level (+1/0) lies inside r²SCAN's own valence band, and would leave the gap if it moved with that edge to HSE06's. By this method, the last hole at a charge of +1 is bound hardly more deeply, if at all, than one that traps itself in the perfect crystal, which gains 1.76 eV with its self-interaction avoided. So it may belong or pass to the host, and that charge may not be stable. This Li has no valence electron left to give once the defect's charge is −1, so at +1 the further holes are on the host's atoms, some of which may have formed a new bond. Only the nearest neighbours are listed, so longer bonds may be left out. HSE06 often makes so wide a gap too narrow, by a few tenths of an eV or, in the widest, by over 2 eV, so levels may lie further from one edge or both than is given, and one just inside the true gap may be missed. The edges' error also passes into the formation energies of charged states, and of those with a shallow or localised carrier.", "The remaining notes are on the crystal's structure and ground state.", "Only estimates put some other structures of this formula higher, so one may still be lower. They rest partly on a stored DFT result in our DFT code's r²SCAN+rVV10, shifted by a fit to the scale of our DFT code's r²SCAN, and partly on a structure that a learned potential relaxed, and DFT didn't."]}, "run_times": {"this_property": ["Our DFT code, r²SCAN single point (3 atoms, 6×6×6 k-mesh): 3 s on 4 vCPUs (AMD EPYC).", "Our DFT code, HSE06 single point with band energies (3 atoms, 5×5×5 k-mesh, bands at 3 k-points): 5 s on 16 vCPUs (AMD EPYC).", "Our DFT code, r²SCAN single point with band energies (3 atoms, 432 k-points, bands at 4 k-points): 3 s on 4 vCPUs (AMD EPYC).", "Our DFT code, r²SCAN DFPT Γ-point phonons, permittivity and Born charges with their ground state (3 atoms, 6×6×6 k-mesh, 6×6×6 k-mesh for the density and further k-points of its own for the field's response): 6 s on 4 vCPUs (AMD EPYC).", "pydefect, finite-size charge corrections, 18 runs: 2 to 3 s each on 4 vCPUs (Intel Xeon), summing to 39 s.", "Its runs, timed or not, include those on the perfect crystal, and any on an element, but not those behind its hull of competing phases."]}}